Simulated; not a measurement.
{"formula": "NbSb2", "space_group": "C2/m", "property": "Seebeck coefficient against doping and temperature", "of": {"carriers": "holes"}, "method": {"name": "Boltzmann equation at a constant relaxation time, on HSE06's bands with spin–orbit coupling, as our own script fitted them to its levels and r²SCAN's", "program": "The DFT code and BoltzTraP2 26.3.1", "known_error": "In our tests on five undoped semimetals at 300 K, it had the wrong sign in two, and missed the measured coefficients by 8 to 79 μV/K, while it gave another, Fe₂VAl, a false gap of about 1 eV. In later tests with the DFT code on ScAs and WSi₂, whose bands overlap by over 1 eV, it had the right signs, and missed their small coefficients by up to 7 μV/K. Our only test on a doped crystal whose bands overlap by over 0.1 eV in r²SCAN was Cu₃SbSe₄, which is really a semiconductor, and there it missed measured coefficients by up to 370 μV/K."}, "notes": ["BoltzTraP2 interpolated the bands from 526 k-points that symmetry leaves distinct, and misses further points near the edges by about 3 meV.", "Each mass is that of one parabolic band with as many holes and the same conductivity or Seebeck coefficient. Those are of the holes alone, and count the undoped crystal's own among them.", "The values without an axis are for grains of all orientations side by side. In so low a symmetry the axes are the conductivity's principal ones, which are found anew at each doping and temperature.", "While one sign of carrier conducts, the coefficient depends on how the relaxation time changes with energy, and not on its length. The second set of values has scattering in proportion to the density of states, which in doped crystals missed measurements by more, nearly always falling short, and sometimes had the wrong sign. Among undoped semimetals it had the measured sign in CoSi, NbP, NbAs, TaAs and ScAs, but on r²SCAN's bands not in Fe₂VAl.", "Doping only moves the Fermi level in the static crystal's bands, which is crude at 10²¹ per cm³. Phonon drag and polarons are left out, and whether the crystal can be so doped or so heated isn't calculated."], "caution": "Some of these results are doubtful; see the notes after them.", "values": {"net_doping_per_cm3": [1e+18, 1e+19, 1e+20, 1e+21], "seebeck_coefficient_microvolt_per_K": {"300 K": [-12, -9, 17, 34], "600 K": [-32, -30, -4, 62], "900 K": [-35, -33, -15, 76]}, "seebeck_coefficient_with_scattering_by_density_of_states_microvolt_per_K": {"300 K": [-42, -39, -17, 18], "600 K": [-48, -47, -35, 29], "900 K": [-41, -40, -34, 24]}, "seebeck_coefficient_by_axis_microvolt_per_K": {"best conducting": {"300 K": [-23, -20, 3, 44], "600 K": [-65, -63, -38, 75], "900 K": [-74, -73, -57, 88]}, "second": {"300 K": [-4, -2, 18, 30], "600 K": [-17, -14, 6, 58], "900 K": [-17, -15, 1, 73]}, "third": {"300 K": [-5, -1, 39, 27], "600 K": [2, 5, 33, 51], "900 K": [9, 11, 32, 65]}}, "conductivity_over_relaxation_time_1e18_per_ohm_m_s": {"300 K": [16, 16, 16, 45], "600 K": [23, 23, 22, 45], "900 K": [30, 30, 30, 46]}, "conductivity_over_relaxation_time_by_axis_1e18_per_ohm_m_s": {"best conducting": {"300 K": [20, 20, 19, 50], "600 K": [28, 28, 26, 50], "900 K": [39, 39, 36, 51]}, "second": {"300 K": [17, 17, 18, 44], "600 K": [23, 23, 23, 44], "900 K": [29, 29, 29, 45]}, "third": {"300 K": [10, 10, 11, 41], "600 K": [17, 17, 17, 40], "900 K": [23, 23, 23, 41]}}, "undoped_seebeck_coefficient_microvolt_per_K": {"300 K": -12, "600 K": -33, "900 K": -35}, "undoped_seebeck_coefficient_with_scattering_by_density_of_states_microvolt_per_K": {"300 K": -42, "600 K": -48, "900 K": -41}, "undoped_seebeck_coefficient_by_axis_microvolt_per_K": {"best conducting": {"300 K": -23, "600 K": -65, "900 K": -74}, "second": {"300 K": -4, "600 K": -17, "900 K": -17}, "third": {"300 K": -5, "600 K": 2, "900 K": 9}}, "undoped_conductivity_over_relaxation_time_1e18_per_ohm_m_s": {"300 K": 16, "600 K": 23, "900 K": 30}, "undoped_conductivity_over_relaxation_time_by_axis_1e18_per_ohm_m_s": {"best conducting": {"300 K": 20, "600 K": 28, "900 K": 39}, "second": {"300 K": 17, "600 K": 23, "900 K": 29}, "third": {"300 K": 10, "600 K": 17, "900 K": 23}}, "undoped_carriers_of_each_sign_per_cm3": {"300 K": 9.8e+19, "600 K": 1.5e+20, "900 K": 2.2e+20}, "fermi_level_below_the_valence_band_top_eV": {"300 K": [0.06, 0.06, 0.09, 0.28], "600 K": [0.05, 0.05, 0.08, 0.27], "900 K": [0.05, 0.05, 0.07, 0.26]}, "conductivity_mass_in_electron_masses": {"300 K": [0.5, 0.5, 0.51, 0.63], "600 K": [0.55, 0.55, 0.55, 0.64], "900 K": [0.59, 0.59, 0.6, 0.67]}, "seebeck_mass_in_electron_masses": {"300 K": [1.3, 1.3, 1.2, 1.2], "600 K": [1.2, 1.2, 1.2, 1.2], "900 K": [1.2, 1.2, 1.2, 1.2]}, "highest_power_factor_over_relaxation_time_1e10_W_per_m_K2_s": {"300 K": 5.5, "600 K": 17, "900 K": 26}, "doping_at_that_power_factor_per_cm3": {"300 K": 8e+20, "600 K": 1e+21, "900 K": 1e+21}, "seebeck_coefficient_at_that_power_factor_microvolt_per_K": {"300 K": 39, "600 K": 62, "900 K": 76}, "overlap_of_these_bands_eV": 0.2}, "structure": {"cell": {"a": 10.283, "b": 3.677, "c": 8.401, "beta": 120.07}, "sites": [["Nb", "4i", 0.1519, 0, 0.1907], ["Sb", "4i", 0.1489, 0, 0.5355], ["Sb", "4i", 0.4047, 0, 0.1093]], "relaxed_in": "r²SCAN", "starting_structure": "a measured one from the Crystallography Open Database"}, "ground_state": {"method": "r²SCAN", "program": "dft", "energy_above_hull_meV_per_atom": 0, "magnetic_order": "none"}, "notes_on_the_results": {"notes": ["The bands are r²SCAN's, corrected by a fit to HSE06's own levels at 97 k-points. Near the edges the fit misses a point that is left out of it by about 18 meV, on average.", "The bands have an overlap of 0.20 eV, against an overlap of 0.24 eV in r²SCAN with spin–orbit coupling. A narrow gap or an overlap can change much with the method, and these results with it. HSE06 was made self-consistent on a thin k-mesh, which can widen a narrow gap by about 0.05 eV.", "Within 0.3 eV of their top, the valence bands have maxima at the zone-boundary point k = (1, 0, 0) (one valley) and at the zone-boundary point k = (1, 0, −0.5) (one valley, 0.12 eV lower). Here k is in the reciprocal axes of the conventional cell. Near the valence band's top the fit misses one of HSE06's own levels by 59 meV, so a valley there may be only the fit's, and the holes' masses and coefficients may be well off. Valleys with a barrier of under 15 meV between them count as one.", "If the real crystal has a gap, even HSE06 may leave it too narrow or closed, since the structure was relaxed without one, which can move the bonds that set it.", "The undoped crystal's own electrons and holes change the coefficient by 10 μV/K or more up to 10²⁰ per cm³ at 300 K, up to 10²⁰ at 600 K and up to 10²¹ at 900 K, and the second set's often at heavier doping and lower temperature too. Those values, of which some even have their sign reversed, hang on the overlap, and on giving electrons and holes the same relaxation time.", "The undoped values hang on the overlap, and the coefficient above all on the assumption that electrons and holes have the same relaxation time.", "The highest power factor is sought among the dopings of 10¹⁷ to 10²¹ per cm³ that give the coefficient the carriers' own sign, and leave the Fermi level within 0.5 eV of the overlap. At 600 and 900 K it is still rising at one of those limits. At 300, 600 and 900 K its coefficient is under 100 μV/K in size, so the carriers' own conduction of heat would leave a poor thermoelectric.", "The remaining notes are on the crystal's structure and ground state.", "Learned potentials relaxed some other structures of this formula and put them higher, and DFT didn't calculate them, so one may still be lower."]}, "run_times": {"this_property": ["r²SCAN+SOC single point with band energies, 8 runs (6 atoms, 400 k-points): from 15 s (bands at 12 k-points) to 29 s (bands at 130 k-points) on 16 vCPUs (AMD EPYC), summing to 2.9 min.", "Gaussian-process model of a hybrid's correction to the bands, 5 runs: 2 to 3 s each on 4 vCPUs (AMD EPYC), summing to 11 s.", "HSE06+SOC single point with band energies, 4 runs (6 atoms, 30 k-points, light settings): from 62 s to 85 s (both of those: bands at 20 k-points) on 16 vCPUs (AMD EPYC), summing to 5.0 min.", "BoltzTraP2, band interpolation and Boltzmann transport (6 atoms, 6 bands, 526 irreducible k-points): 8 s on 4 vCPUs (AMD EPYC).", "BoltzTraP2, band interpolation and search for valleys (6 atoms, 6 bands, 526 irreducible k-points): 6 s on 4 vCPUs (AMD EPYC).", "Together these used 2.1 vCPU-hours."]}}